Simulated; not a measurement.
{"formula": "KBeGaBr4", "space_group": "P2_1/m", "property": "orbital make-up of the electronic states", "method": {"name": "r²SCAN+rVV10, with Löwdin's projections of the states", "program": "our DFT code", "known_error": "In our tests on 61 crystals, our DFT code and VASP agreed within 0.05 eV on a centre and 1 point on a share nine times in ten, but another choice of orbitals often changes a share by 10 to 60% of itself, and typically moves a centre by 0.1 eV, or by 0.3 for an early metal's d and 0.7 for a metal's p."}, "notes": ["Our DFT code projects the states on free atoms' orbitals, made orthogonal by Löwdin's method, and our own script averages over energy, so counts and shares are approximate.", "A shell's centre is the mean energy of the middle 80% of its filled states, over all its element's atoms, and its marks are the means around their 10% and 90% points. Its count includes its share of the bonds, so a formally empty shell has one too.", "Energies are from the valence-band top, and states are counted down to −17 eV. A shell may have gaps between its marks, so its centre is a mean and needn't be a level. Weight in a distant band can pull a mark far out, and the centre too.", "The shares of the highest filled and the lowest empty state are means over any states that are degenerate with them. Those within 0.3 eV can differ, since a flatter band nearby can outweigh that state.", "The rest of the states lies in shells that aren't named, such as most elements' outer s, or in no orbital, as between the atoms. Most metals' empty p shells aren't projected on, so their neighbours' counts and shares take in part of that weight.", "These states are calculated without spin–orbit coupling, which would split Br 4p.", "The remaining notes are on the crystal's structure and ground state.", "The gap of a halide in r²SCAN+rVV10 is typically 25 to 35% too narrow, by our tests."], "values": {"filled_shells": {"K 3p": {"electrons_per_atom": 6.0, "centre_eV": -12.24, "lower_mark_eV": -12.3, "upper_mark_eV": -12.2}, "Ga 4s": {"electrons_per_atom": 1.9, "centre_eV": -2.57, "lower_mark_eV": -4.5, "upper_mark_eV": -0.2}, "Ga 4p": {"electrons_per_atom": 0.8, "centre_eV": null, "lower_mark_eV": null, "upper_mark_eV": -0.8}, "Br 4p": {"electrons_per_atom": 5.4, "centre_eV": -1.67, "lower_mark_eV": -3.6, "upper_mark_eV": -0.5}}, "shares_within_0.3_eV_of_the_valence_band_top_percent": {"Br 4p": 63, "Ga 4s": 32, "Ga 4p": 2, "the rest": 2}, "shares_within_0.3_eV_of_the_conduction_band_bottom_percent": {"Ga 4p": 74, "Br 4p": 5, "Ga 4s": 1, "the rest": 19}, "shares_of_the_highest_filled_state_percent": {"Br 4p": 62, "Ga 4s": 34, "Ga 4p": 2, "the rest": 2}, "shares_of_the_lowest_empty_state_percent": {"Ga 4p": 72, "Br 4p": 4, "Ga 4s": 1, "the rest": 24}}, "structure": {"cell": {"a": 6.716, "b": 7.014, "c": 8.988, "beta": 108.52}, "sites": [["K", "2e", 0.2046, 0.25, 0.032], ["Be", "2e", 0.8048, 0.25, 0.2233], ["Ga", "2e", 0.271, 0.25, 0.5612], ["Br", "2e", 0.5839, 0.25, 0.3544], ["Br", "2e", 0.6605, 0.25, 0.968], ["Br", "4f", 0.0175, 0.0037, 0.2912]], "relaxed_in": "r²SCAN+rVV10", "starting_structure": "a calculated one from the Alexandria database"}, "ground_state": {"method": "r²SCAN+rVV10", "program": "our DFT code", "energy_above_hull_meV_per_atom": 56, "magnetic_order": "none"}, "notes_on_the_results": {"notes": ["Part of Ga 4p lies far down, among the s bands, which pull its lower mark down to −14.1 eV, and can pull its centre too, which comes out at −3.45 eV, so neither is given as a value.", "The highest energy at which K 3p holds most of the states is −12.13 eV, and the next band begins 7.35 eV above that."]}, "run_times": {"this_property": ["Our DFT code, r²SCAN+rVV10 single point with density of states (14 atoms, 48 k-points, 504-point k-mesh for the density of states): 60 s on 16 vCPUs (Intel Xeon)."]}}